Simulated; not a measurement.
{"formula": "TaNbO5", "space_group": "Cc", "property": "second-order optical susceptibility", "method": {"name": "r²SCAN perturbation theory to third order, for the electrons at low frequency with the ions held", "program": "The DFT code, with our own scripts for the figures over directions", "known_error": "In our tests on 17 crystals with gaps over 1.5 eV in r²SCAN, a main entry was typically 15% from the one measured with infrared light and at worst 3 times it, in NaNO₂, and small entries were far rougher."}, "notes": ["The response has local fields but no excitons, and keeps r²SCAN's own gap, which is about 3.3 eV on its k-mesh, though a mesh can miss the band edges.", "d is half of χ⁽²⁾, in Voigt's notation with x along a, y along b and z normal to both. Symmetry, and Kleinman's at low frequency, gives the entries that aren't listed, and all change sign in the inverted crystal.", "A powder's d is Kurtz and Perry's root mean square over orientations, which ignores phase matching. The largest d is a size, without its sign.", "Miller's ratio is the powder's d over the cube of the mean linear susceptibility.", "The values leave out spin–orbit coupling.", "The remaining notes are on the crystal's structure and ground state.", "Another structure of this formula, one from our own calculations in space group P-1, lies 47 meV per atom below the crystal.", "In a wide-gap oxide of Ti, V, Nb, Ta, Mo or W, the gap in r²SCAN is typically 0 to 15% below the measured edge of absorption, by our tests."], "structure": {"cell": {"a": 8.301, "b": 6.425, "c": 7.726, "beta": 117.77}, "sites": [["Ta", "4a", 0, 0.0145, 0], ["Nb", "4a", 0.0032, 0.4426, 0.3179], ["O", "4a", 0.0026, 0.0965, 0.2367], ["O", "4a", 0.0305, 0.2961, 0.9322], ["O", "4a", 0.2405, 0.4505, 0.3386], ["O", "4a", 0.2679, 0.0347, 0.6163], ["O", "4a", 0.4852, 0.2049, 0.0181]], "relaxed_in": "r²SCAN", "starting_structure": "a calculated one from the Alexandria database"}, "values": {"powder_d_pm_per_V": 7.92, "largest_d_with_pump_and_harmonic_polarised_alike_pm_per_V": 15.9, "light_polarised_for_that_d": "at θ = 86° from z and φ = 180° from x", "d_pm_per_V": {"d11": 15.8, "d33": -5.72, "d13": -4.25, "d12": 2.58, "d32": -2.07, "d31": -1.69}, "refractive_indices_for_light_polarised": {"at θ = 29° from z and φ = 180° from x": 2.105, "along b": 2.276, "at θ = 61° from z and φ = 0° from x": 2.379}, "miller_ratio_pm_per_V": 0.116}, "ground_state": {"method": "r²SCAN", "program": "dft", "energy_above_hull_meV_per_atom": 50, "magnetic_order": "none"}, "run_times": {"this_property": ["r²SCAN DFPT Raman tensors and χ⁽²⁾ with their ground state (14 atoms, 18 k-points, 100-point k-mesh for the density and further k-points of its own for the field's response): 95 s on 16 vCPUs (Intel Xeon)."]}}